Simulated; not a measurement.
{"material": "amorphous GaYO₃ on 4H-SiC", "family": "amorphous insulators on GaN and silicon carbide", "design": {"channel": "4H-SiC", "host": "Y", "guest": "Ga", "share": 0.5, "nitrogen": 0}, "what": "one cell of amorphous GaYO₃", "formula": "Ga22Y22O66", "method": "Quenched from the melt with the learned potential PET-MAD, which also gave the vibrations, and relaxed with its cell in r²SCAN (our DFT code). The gap with vibrations is from one snapshot, so its difference from the gap at rest is noisy. A gap is at Γ. It passes over one filled level for every 20 anions, and up to as many empty ones that are spread over fewer than ten atoms. The optical permittivity is from r²SCAN in VASP.", "check_against_measurements": {"summary": "Barriers for holes were compared with 18 photoemission values from three groups, mostly of simple oxides on GaN. A change of insulator within one group's values was 0.63 eV off, against 1.03 eV for predicting no change, but among the metal oxides alone it was hardly better than predicting no change. Barriers for electrons failed the same check (1.6 eV off, no better than no change), and oxynitrides, the interface's own dipole and the other properties are unchecked.", "properties": {"barrier for holes": {"bar": "missed, with an error in a change of 0.63 eV, where 0.5 was allowed and predicting no change gives 1.03", "least_change_taken_as_resolved": "0.65 eV"}}, "failed": {"barrier for electrons": "an error in a change of 1.63 eV, against a bar of 0.50 and 1.60 for predicting no change"}}, "known_limit": "Against 12 measured cases on GaN and SiC, ten of this method's conduction edges were within about 0.8 eV, as often high as low. MgO's was about 3 eV too low, and that of an oxide of Al and Ti 1.5 eV too high. So a change in the barrier for electrons between insulators was no better than predicting none.", "caveats": ["By our own rule, a cell is partly crystallised if its cations' strongest Bragg peak is over half a perfect crystal's. Glassy ones have 0.15 to 0.4 of it, and some lie between.", "The hybrid's gaps of these glasses can miss those of real films by about 2 eV either way. Silica's is 9.9 eV against a measured 8.9 (Afanas'ev and Stesmans, 2000), and MgO's barriers on GaN are 2.3 eV for holes and 0.1 for electrons, against a measured 1.2 and 2.8 (Supardan and colleagues, 2019)."], "quench_ps": 14.4, "partly_crystallised": false, "density_g_cm3": 4.788, "optical_permittivity_zz": 3.409, "gap_ev": {"r2scan": 3.647, "hse06": 4.703, "dielectric_dependent_pbe0": 5.849, "dielectric_dependent_pbe0_with_vibrations": 5.676}, "cations": {"Ga": {"anions_around": 4.273, "median_bond_angstrom": 1.86}, "Y": {"anions_around": 6.227, "median_bond_angstrom": 2.289}}, "largest_force_left_ev_angstrom": 0.042, "structure_from_learned_potential": {"lattice_angstrom": [[11.626, 0.0, 0.0], [0.0, 11.626, 0.0], [0.0, 0.0, 11.626]], "sites_fractional": [["Y", 0.0748, 0.566, 0.7743], ["O", 0.2403, 0.5292, 0.4142], ["O", 0.3067, 0.3489, 0.6301], ["Y", 0.869, 0.1301, 0.9884], ["Ga", 0.4686, 0.6772, 0.2277], ["Y", 0.5935, 0.4639, 0.6832], ["O", 0.0124, 0.975, 0.5922], ["Ga", 0.9551, 0.6058, 0.2684], ["Ga", 0.4163, 0.2147, 0.3768], ["O", 0.3281, 0.924, 0.4854], ["Ga", 0.4939, 0.805, 0.7848], ["O", 0.2209, 0.1164, 0.1295], ["Y", 0.712, 0.9154, 0.7045], ["Ga", 0.7452, 0.9349, 0.4265], ["Ga", 0.1631, 0.136, 0.2764], ["Ga", 0.6805, 0.2094, 0.8011], ["O", 0.6355, 0.2789, 0.6707], ["Y", 0.6906, 0.2105, 0.4935], ["Ga", 0.6299, 0.7633, 0.0225], ["O", 0.7061, 0.56, 0.5696], ["O", 0.6097, 0.4107, 0.037], ["O", 0.2225, 0.5982, 0.6525], ["O", 0.5443, 0.5604, 0.3342], ["Y", 0.6076, 0.7079, 0.4835], ["O", 0.4221, 0.8417, 0.193], ["O", 0.4476, 0.1198, 0.2524], ["Ga", 0.2558, 0.2192, 0.7053], ["O", 0.8483, 0.3075, 0.5582], ["O", 0.0576, 0.5261, 0.1793], ["O", 0.713, 0.5011, 0.8165], ["O", 0.0585, 0.3814, 0.7939], ["O", 0.3134, 0.0831, 0.6585], ["O", 0.6218, 0.8575, 0.3566], ["Y", 0.9917, 0.8884, 0.2127], ["Y", 0.264, 0.8409, 0.3223], ["Y", 0.4663, 0.0104, 0.5885], ["O", 0.9831, 0.6433, 0.4169], ["O", 0.0588, 0.4538, 0.5394], ["O", 0.3672, 0.598, 0.1267], ["O", 0.3945, 0.704, 0.3781], ["Ga", 0.7493, 0.4281, 0.9471], ["O", 0.6378, 0.7465, 0.7649], ["O", 0.7596, 0.7134, 0.9576], ["O", 0.9048, 0.7152, 0.164], ["Y", 0.805, 0.6643, 0.7731], ["Y", 0.9721, 0.2564, 0.6887], ["O", 0.9746, 0.1072, 0.8194], ["O", 0.7124, 0.0745, 0.3314], ["Y", 0.8751, 0.4924, 0.5065], ["O", 0.4144, 0.2897, 0.0695], ["Ga", 0.8723, 0.6349, 0.0322], ["O", 0.2491, 0.8903, 0.9938], ["O", 0.1285, 0.9301, 0.8116], ["Ga", 0.3388, 0.4936, 0.6778], ["O", 0.7909, 0.2851, 0.8912], ["O", 0.987, 0.9998, 0.06], ["Y", 0.3327, 0.7438, 0.57], ["O", 0.2262, 0.2105, 0.8604], ["O", 0.2188, 0.4501, 0.9834], ["O", 0.7314, 0.0614, 0.8476], ["O", 0.6481, 0.1469, 0.105], ["O", 0.4453, 0.0291, 0.0306], ["O", 0.5511, 0.1894, 0.8922], ["Ga", 0.5815, 0.0267, 0.9284], ["O", 0.3805, 0.366, 0.378], ["O", 0.1256, 0.2093, 0.6011], ["O", 0.8463, 0.4932, 0.31], ["O", 0.1701, 0.6742, 0.9026], ["O", 0.6077, 0.6667, 0.1464], ["Ga", 0.99, 0.9644, 0.7483], ["Y", 0.5759, 0.9791, 0.219], ["Ga", 0.3721, 0.1459, 0.1157], ["Y", 0.1785, 0.035, 0.5271], ["O", 0.4823, 0.7753, 0.95], ["O", 0.0378, 0.2502, 0.0139], ["Ga", 0.395, 0.8755, 0.0397], ["Y", 0.1822, 0.6279, 0.0865], ["O", 0.9422, 0.5981, 0.8983], ["Ga", 0.2207, 0.8122, 0.8562], ["O", 0.0871, 0.2715, 0.2998], ["Ga", 0.1249, 0.5995, 0.4976], ["O", 0.8898, 0.8958, 0.3706], ["O", 0.14, 0.7697, 0.2061], ["O", 0.8257, 0.483, 0.0748], ["Ga", 0.1382, 0.3302, 0.9212], ["Y", 0.1384, 0.0577, 0.9598], ["O", 0.5087, 0.8199, 0.5989], ["Ga", 0.4021, 0.5229, 0.4086], ["O", 0.6692, 0.3155, 0.3187], ["O", 0.8591, 0.2209, 0.1578], ["Y", 0.986, 0.3529, 0.1659], ["O", 0.4474, 0.5573, 0.5676], ["O", 0.1567, 0.7632, 0.494], ["O", 0.6426, 0.922, 0.044], ["O", 0.4349, 0.4882, 0.8032], ["Y", 0.404, 0.4671, 0.9909], ["O", 0.5087, 0.1623, 0.4878], ["O", 0.7607, 0.8074, 0.544], ["O", 0.6939, 0.0306, 0.5579], ["Ga", 0.7289, 0.1979, 0.2346], ["Y", 0.9527, 0.802, 0.5319], ["Ga", 0.5657, 0.2588, 0.0331], ["O", 0.2632, 0.1645, 0.4016], ["O", 0.3393, 0.7948, 0.7538], ["O", 0.532, 0.9642, 0.7857], ["Y", 0.1924, 0.3444, 0.4561], ["O", 0.8818, 0.851, 0.749], ["O", 0.1275, 0.9888, 0.3249], ["O", 0.9488, 0.6327, 0.6469], ["Y", 0.6793, 0.4839, 0.2224]]}, "structure_after_r2scan": {"lattice_angstrom": [[12.135, 0.026, -0.081], [0.026, 11.454, 0.032], [-0.081, 0.032, 11.343]], "sites_fractional": [["Y", 0.0698, 0.5686, 0.7771], ["O", 0.2407, 0.5341, 0.4261], ["O", 0.3068, 0.344, 0.6325], ["Y", 0.8764, 0.1277, 0.9856], ["Ga", 0.4685, 0.6789, 0.2249], ["Y", 0.5882, 0.4673, 0.6862], ["O", 0.0096, 0.9799, 0.5902], ["Ga", 0.9514, 0.6054, 0.265], ["Ga", 0.4142, 0.2142, 0.3785], ["O", 0.3203, 0.919, 0.4783], ["Ga", 0.4955, 0.8021, 0.7701], ["O", 0.2298, 0.1093, 0.1299], ["Y", 0.7184, 0.918, 0.7094], ["Ga", 0.7492, 0.9343, 0.4263], ["Ga", 0.1698, 0.1387, 0.2762], ["Ga", 0.6874, 0.2151, 0.8039], ["O", 0.6394, 0.285, 0.6708], ["Y", 0.6908, 0.2119, 0.4961], ["Ga", 0.6299, 0.7626, 0.018], ["O", 0.7071, 0.555, 0.5724], ["O", 0.609, 0.4128, 0.0467], ["O", 0.2216, 0.5908, 0.6656], ["O", 0.5397, 0.5661, 0.3386], ["Y", 0.6093, 0.7104, 0.4962], ["O", 0.433, 0.845, 0.184], ["O", 0.4419, 0.1111, 0.2546], ["Ga", 0.2549, 0.2134, 0.707], ["O", 0.8503, 0.3046, 0.5593], ["O", 0.0524, 0.5247, 0.178], ["O", 0.7026, 0.5033, 0.8228], ["O", 0.058, 0.3808, 0.7957], ["O", 0.3102, 0.0749, 0.6615], ["O", 0.624, 0.8585, 0.3617], ["Y", 0.9983, 0.8876, 0.2194], ["Y", 0.2792, 0.8603, 0.2988], ["Y", 0.4559, 0.0088, 0.5875], ["O", 0.9873, 0.6481, 0.4134], ["O", 0.0566, 0.4496, 0.5342], ["O", 0.3649, 0.6029, 0.1246], ["O", 0.3798, 0.7037, 0.3663], ["Ga", 0.742, 0.4298, 0.9559], ["O", 0.6344, 0.7402, 0.7409], ["O", 0.7562, 0.7211, 0.9501], ["O", 0.9101, 0.7211, 0.1593], ["Y", 0.7988, 0.657, 0.7629], ["Y", 0.981, 0.2537, 0.6803], ["O", 0.9765, 0.1068, 0.8194], ["O", 0.7132, 0.0749, 0.3317], ["Y", 0.8748, 0.4909, 0.5088], ["O", 0.4164, 0.2874, 0.0679], ["Ga", 0.8673, 0.6422, 0.027], ["O", 0.2603, 0.8905, 0.9911], ["O", 0.128, 0.9266, 0.8092], ["Ga", 0.3378, 0.4908, 0.6826], ["O", 0.7909, 0.2879, 0.9007], ["O", 0.9931, 0.9979, 0.0621], ["Y", 0.3219, 0.7369, 0.5633], ["O", 0.221, 0.2058, 0.8641], ["O", 0.221, 0.4471, 0.9876], ["O", 0.7343, 0.0637, 0.8503], ["O", 0.6408, 0.149, 0.1126], ["O", 0.4493, 0.0313, 0.0201], ["O", 0.5591, 0.1944, 0.8894], ["Ga", 0.5844, 0.0304, 0.9249], ["O", 0.3763, 0.3685, 0.3713], ["O", 0.1307, 0.2052, 0.5988], ["O", 0.8431, 0.5006, 0.3135], ["O", 0.1623, 0.678, 0.9079], ["O", 0.6043, 0.6672, 0.1449], ["Ga", 0.9911, 0.9609, 0.7492], ["Y", 0.5784, 0.9819, 0.2191], ["Ga", 0.3743, 0.1409, 0.1107], ["Y", 0.1751, 0.0236, 0.529], ["O", 0.4903, 0.773, 0.9388], ["O", 0.041, 0.2479, 0.0188], ["Ga", 0.4046, 0.875, 0.0251], ["Y", 0.1821, 0.6249, 0.093], ["O", 0.934, 0.5985, 0.8936], ["Ga", 0.2246, 0.8097, 0.8525], ["O", 0.0926, 0.2727, 0.2992], ["Ga", 0.119, 0.5997, 0.4991], ["O", 0.8886, 0.8965, 0.3707], ["O", 0.1474, 0.7735, 0.2084], ["O", 0.8187, 0.4922, 0.08], ["Ga", 0.1382, 0.3288, 0.9249], ["Y", 0.1386, 0.0527, 0.9623], ["O", 0.4924, 0.8174, 0.5928], ["Ga", 0.398, 0.5268, 0.4063], ["O", 0.6761, 0.3194, 0.3211], ["O", 0.8584, 0.2181, 0.1574], ["Y", 0.9835, 0.3495, 0.1687], ["O", 0.4418, 0.5569, 0.5698], ["O", 0.1422, 0.7632, 0.525], ["O", 0.6409, 0.9232, 0.042], ["O", 0.4355, 0.485, 0.8075], ["Y", 0.3991, 0.4669, 0.9947], ["O", 0.5112, 0.1609, 0.4879], ["O", 0.7626, 0.8036, 0.5465], ["O", 0.7094, 0.0325, 0.5605], ["Ga", 0.7322, 0.2004, 0.2337], ["Y", 0.9498, 0.8025, 0.5361], ["Ga", 0.5628, 0.2614, 0.0361], ["O", 0.2676, 0.1637, 0.4045], ["O", 0.3409, 0.7956, 0.7522], ["O", 0.5401, 0.9637, 0.7786], ["Y", 0.1956, 0.3454, 0.4582], ["O", 0.8843, 0.8493, 0.7476], ["O", 0.1297, 0.9912, 0.3264], ["O", 0.9414, 0.6246, 0.6452], ["Y", 0.6783, 0.4915, 0.2281]]}, "run_times": ["r²SCAN and HSE06 on the channel's crystal in our DFT code (8 atoms): 8 s on 16 vCPUs (Intel Xeon).", "melt, quench and vibrations of the glass with PET-MAD, 6 runs (110 atoms): 2,255 to 2,352 s each on 4 vCPUs (AMD EPYC).", "r²SCAN relaxation of the glass in our DFT code, 6 runs (110 atoms): 158 to 882 s each on 16 vCPUs (AMD EPYC, Intel Xeon).", "levels of the glass in our DFT code, once with HSE06 and twice with dielectric-dependent PBE0, 6 runs (110 atoms): 280 to 1,529 s each on 16 vCPUs (AMD EPYC, Intel Xeon).", "melt and quench of the insulator on the channel with PET-MAD, 10 runs (280 atoms): 622 to 1,478 s each on 16 vCPUs (AMD EPYC, Intel Xeon).", "r²SCAN relaxation of the stack in our DFT code, 10 runs (376 atoms): 293 to 908 s each on 16 vCPUs (AMD EPYC, Intel Xeon)."]}